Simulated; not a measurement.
{"fragment": "Si2H6", "formula": "Si2H6", "covered_by": "Br*, 7 in the cell, or 6.3 a nm²", "face": "Mo(321)", "about": "Part of a network of reactions for the thermal atomic layer deposition of Mo on itself. The slab was cut from the crystal at rev-vdW-DF2's lattice (a = 3.149 Å), and is 8.2 Å thick, with its lowest 45% of atoms held. It has narrow (110) terraces, between close-packed steps. In rev-vdW-DF2's tests of this slab with Cl, CO and an adatom, a finer k-mesh than the energies' moved an energy of adsorption by up to 0.02 eV (0.9%), a wider cell (where the site was the same) by 0.010 eV (0.5%), and more held layers by 0.007 eV (0.4%), where the percentages are of those energies' mean size.", "method": "Plane-wave PAW DFT in our DFT code. rev-vdW-DF2 made the structures and vibrations, from starts that learned potentials proposed, and r²SCAN+rVV10, optB88-vdW and RPBE are single points on those structures. optB88-vdW is close kin to rev-vdW-DF2, so their agreement shows little. RPBE has no dispersion, so it binds large fragments too weakly, to the slab and to each other. A star marks what is adsorbed. Energies are electronic, with no zero-point energy unless they say so. PET-MAD ran with D3 dispersion. The slab is Mo66, with its lowest 30 atoms held, in a cell of 1.11 nm² by 27.5 Å, with a dipole correction. Its k-mesh is 2×2 shifted for structures and 3×3 for energies, which are extrapolated from a Gaussian smearing of 0.2 eV. Each energy had a search for lower electronic states. rev-vdW-DF2's also tested for a magnet, and the other methods have spin only where it found one. In a bond or a structure the slab's atoms are marked (s) and the layer's (l), and z is from the slab's highest atom under the layer alone. Atoms count as bonded within 1.22 times the sum of their covalent radii plus 0.1 Å, and hollows of different stacking aren't told apart. Wavenumbers are with the slab held still, so by the reduced mass the stretch of a bond to one of its atoms is too low, by up to about half where that atom is much the lighter. The layer is held still too, so the stretch of a heavy atom's bond to one of its light atoms can be several times too low. The layer's copies are spectators, and whatever the equation names is added to them. Every structure has that same count, which stay whole on the slab but are arranged anew, and its energy is taken against the layer alone, as its own search arranged it, which needn't be the lowest way. What is added can squeeze the spectators into the rest of a small cell, which can cost more than on a wide face at this coverage. Only a metal atom that is added, bare or in a complex, may bond to spectators, and not if one of its ligands is their like. Any other bond to one counts as another species, and so as another step. Whether such a layer would form, or last at a process's temperature, isn't tested here.", "the_layer_alone_in_rev-vdW-DF2": {"copies_by_their_bonds": {"Br to 3 Mo": 4, "Br to 2 Mo": 3}}, "known_errors": ["Against 9 binding energies of H, O and small molecules on Ru, Rh and Ir, derived from measurements, the mean absolute error was 0.33 eV (29% of the mean size) in rev-vdW-DF2, 0.49 (43%) in r²SCAN+rVV10, 0.33 (29%) in optB88-vdW and 0.29 (25%) in RPBE. In rev-vdW-DF2, all of them were too strong. RPBE's error is mostly that of NH₃ and two alkanes, which it binds too weakly or not at all. In rev-vdW-DF2, 7 differences between them of over 0.2 eV (0.61 on average) were 25% off, and 100% had the right sign. So rev-vdW-DF2 missed our pass mark (0.2 eV and 25%, with differences under 50% off and 85% right in sign). Trends between faces are barely tested. No measured case had a halogen, a precursor or a large ligand, or was on Mo or a compound.", "That check is of clean faces. Among spectators only two values were checked, water's binding among O on Ru and CO's barrier to burning among O on Rh (with 0.44 of a layer, against the measured 0.5), and the mean absolute error was 0.18 eV (20% of the mean size) in rev-vdW-DF2, 0.33 (37%) in r²SCAN+rVV10, 0.18 (21%) in optB88-vdW and 0.27 (30%) in RPBE. These are too few for a pass.", "A lower arrangement may exist. A fragment that is no step's reactant has seldom had such a start.", "Of 161 random states and tops on covered faces, a search twice as long from another seed found one lower by over 0.1 eV for 29 (18%), by 1.12 eV at most, and only a higher one for 25. It found one for 1 of the 2 that had none.", "In 14 random cases with no spin in the narrower cells, VASP's r²SCAN+rVV10 gave the saddles' heights over their two ends within 0.008 eV of this program's on average (1.0% of their mean size), and 0.04 eV at worst."], "search": "The learned potential PET-MAD relaxed 56 starts, and then 32 changes to the lowest. The starts brought the free molecule down onto the layer or into a hole in it, so a lower form may lie behind a barrier. One more had DFT's state on the clean face, held while the spectators settled. Some were set aside, as it broke up (30 starts). Another learned potential relaxed the lowest again. DFT relaxed 7 of the proposed structures.", "reaction": "Si2H6(g) → Si2H6*", "its_energy_eV": {"covered": {"rev-vdW-DF2": -1.18, "r²SCAN+rVV10": -1.42, "optB88-vdW": -0.9, "RPBE": 0.28, "range": "1.70 eV, 180% of their mean size (0.52 eV without RPBE)", "signs": "differ, but only by RPBE's"}, "clean": {"rev-vdW-DF2": -2.76, "r²SCAN+rVV10": -3.17, "optB88-vdW": -2.53, "RPBE": -1.87}}, "rise_from_the_clean_face_eV": {"rev-vdW-DF2": 1.58, "r²SCAN+rVV10": 1.75, "optB88-vdW": 1.63, "RPBE": 2.14, "range": "0.56 eV, 32% of their mean size (0.17 eV without RPBE)", "signs": "agree"}, "entrance": "PET-MAD pressed the molecule through the layer onto the slab and lifted it off in several ways, and DFT relaxed only the highest point of the lowest one or two, with the height of its centre held and springs that keep its bonds from stretching far, which can raise it. A point whose layer then moved by over 0.8 Å is passed over, so the easiest way in may be lower. It lay 4.7 Å from the slab, and at -0.18 eV against the free molecule in rev-vdW-DF2. So no clear barrier over the gas was seen, but the potential may hide one further in.", "in_rev-vdW-DF2": {"bonded": "Si to 4 Mo; H to 1 Mo (×2); Si to 1 Mo; H to 2 Mo", "bonded_on_the_clean_face": "Si to 3 Mo; H to 1 Mo (×2); Si to 1 Mo; H to 2 Mo", "bonds_to_the_slab_Å": {"Si1–Mo(s)": [2.5, 2.6, 2.86, 3.0], "H2–Mo(s)": [1.81], "H4–Mo(s)": [1.86], "Si5–Mo(s)": [2.59], "H6–Mo(s)": [1.89, 2.16]}, "own_bonds_Å": {"Si1–H2": 1.75, "Si1–H3": 1.5, "Si1–H4": 1.69, "Si1–Si5": 2.44, "Si5–H6": 1.67, "Si5–H7": 1.5, "Si5–H8": 1.49}, "bader_charge_e": -0.53, "bader_charges_e": {"Si1": 1.26, "H2": -0.46, "H3": -0.59, "H4": -0.53, "Si5": 1.62, "H6": -0.57, "H7": -0.63, "H8": -0.63}, "work_function_eV": {"the_layer_alone": 4.72, "with_it": 4.67}, "wavenumbers_cm-1": "102 108 174 209 275 328 413 447 469 484 589 606 637 702 903 946 1126 1235 1380 1426 1557 2084 2132 2167", "to_the_nearest_spectators_Å": ["H4–Br(l) 3.04", "Si5–Br(l) 3.38", "Si1–Br(l) 3.62"], "structure_Å": "Si1 0.00 0.00 1.42; H2 -1.61 -0.30 0.78; H3 -0.21 -0.92 2.58; H4 1.65 0.18 1.70; Si5 -0.81 2.03 2.52; H6 -0.87 3.40 1.56; H7 0.00 2.52 3.67; H8 -2.22 1.81 2.94; Mo(s) -0.99 0.14 -0.87; Mo(s) 1.07 -1.64 -0.86; Mo(s) -0.11 2.52 0.07; Mo(s) 2.06 0.63 -0.05; Mo(s) -1.95 4.35 -0.05; Br(l) 4.31 -1.07 2.48; Br(l) 2.14 3.06 1.21; Br(l) 0.99 -3.45 0.95"}, "doubts": ["Some of these results are doubtful; see the notes after them."], "notes_on_the_results": {"doubts": ["In rev-vdW-DF2 3 of 7 starts of Si2H6* didn't stay as they were. The lowest of those became SiH3SiH2* + H*, 0.01 eV above the given state, which may be short-lived.", "On PET-MAD 30 of 56 starts of Si2H6* broke up, so it may split where it reaches the slab, as most of those starts put it in a ready hole in the layer. Its state is only the lowest that stayed whole.", "In rev-vdW-DF2 2 of 3 starts of Si2H6* on the clean face didn't stay as they were. The lowest of those became 2 SiH* + 4 H*, 3.87 eV below the given state, which may be short-lived.", "On PET-MAD 40 of 40 starts of Si2H6* on the clean face broke up, so it may split as it lands. Its state is only the lowest that stayed whole."]}, "run_times": ["a search for a fragment's layers with the learned potential PET-MAD (80 atoms): 1,200 s on 16 vCPUs (AMD EPYC).", "anneals by molecular dynamics, and relaxations with a learned potential, and not DFT (73 atoms): 96 s on one shared H100.", "relaxations with a learned potential, and not DFT, 2 runs (73 to 81 atoms): 1 to 2 s each on one shared H100.", "rev-vdW-DF2 relaxation of a slab in our DFT code, 11 runs (73 to 81 atoms): 66 to 578 s each on 16 vCPUs (AMD EPYC, Intel Xeon).", "rev-vdW-DF2 single point on a slab in our DFT code, with a search for lower electronic states, 7 runs (73 to 81 atoms): 27 to 540 s each on 16 vCPUs (AMD EPYC, Intel Xeon).", "a search for a fragment's poses with the learned potential PET-MAD (74 atoms): 221 s on 16 vCPUs (AMD EPYC).", "a search for a fragment's poses among spectators with the learned potential PET-MAD (81 atoms): 518 s on 16 vCPUs (AMD EPYC).", "a search for spectators' places around a held fragment with the learned potential PET-MAD (81 atoms): 87 s on 16 vCPUs (AMD EPYC).", "r²SCAN+rVV10 single point on a slab in our DFT code, with a search for lower electronic states, 4 runs (73 to 81 atoms): 148 to 345 s each on 16 vCPUs (AMD EPYC, Intel Xeon).", "optB88-vdW single point on a slab in our DFT code, with a search for lower electronic states, 4 runs (73 to 81 atoms): 55 to 184 s each on 16 vCPUs (AMD EPYC, Intel Xeon).", "RPBE single point on a slab in our DFT code, with a search for lower electronic states, 4 runs (73 to 81 atoms): 44 to 88 s each on 16 vCPUs (AMD EPYC, Intel Xeon).", "rev-vdW-DF2 force constants of an adsorbate by finite differences in our DFT code, 2 runs (81 atoms): 351 to 381 s each on 16 vCPUs (AMD EPYC).", "rev-vdW-DF2 relaxation with a molecule's height held in our DFT code, with the learned potential PET-MAD choosing the steps, 2 runs (81 atoms): 91 to 92 s each on 16 vCPUs (AMD EPYC)."]}